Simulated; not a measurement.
{"material": "amorphous SiO₂/largely crystalline HfO₂ with an oxide layer of 75% Ge and 25% Ta", "family": "dipole layers between amorphous silica and largely crystalline hafnia", "design": {"dopant": "Ta", "codopant": "Ge", "share": 75}, "added_cations_1e14_per_cm2": {"Ge": 5.44, "Ta": 1.81}, "method": "Learned potentials made this structure. NEP89 quenched the two films, and PET-MAD relaxed them, and then, with every mass set to 25 u, melted the middle of the stack at 5000 K, held it at 3200 K for 4.5 ps, cooled it to 1400 K in 9 ps and then to 100 K, and relaxed it. r²SCAN at 500 eV (PAW, Γ point, dipole correction) then relaxed it for up to 12 steps, towards 0.12 eV/Å. Atoms tagged 0 stayed where the potentials put them, and those tagged 2 moved as one body. The undoped stacks' and crystalline oxides' values were calculated beforehand in the DFT code, with the same PAW files. A threshold shift is the vacuum step of a blank, which is the same stack with a layer of HfO₂, less this stack's.", "check_against_measurements": "This method missed its check: for six elements, differences between mean shifts were 0.32 V off, where 0.25 was allowed and predicting no change gives 0.44. That supports a large change's direction, and not its size. The other quantities are unchecked. No measured shift was compared for Ge.", "limits": "There is no silicon channel, gate metal or fixed charge, and the layer was put at the interface by hand. The potentials have no explicit long-range electrostatics. PET-MAD's energies favour large dipoles more than r²SCAN's do, so it probably exaggerates differences between layers. The slab's free faces can set its gap. The melt's height is fixed by an assumed volume for each oxide, which the added thickness mostly repeats.", "note": "This is one small glass. Its step scatters from glass to glass by 0.6 to 1.2 V, depending on the layer, so only the mean of many is a prediction. A state's shares are as the DFT code divides it among the atoms, and another division would give other shares.", "zero_of_the_shifts": "The blank only adds HfO₂ to HfO₂, which should shift nothing, yet its vacuum step lies 0.26 ± 0.05 V from that of the stack with no layer, for an unknown cause. So the zero of these shifts is unsure by about that much, and those from the blank were mostly more negative than the measured ones. This layer's mean shift is negative from the blank and positive from the stack with no layer, so the calculation doesn't show which way it moves a threshold.", "threshold_shift_of_all_cells_V": {"mean": -0.209, "standard_error": 0.072, "cells": 126, "mean_from_the_stack_with_no_layer": 0.06}, "r2SCAN": {"vacuum_step_hafnia_less_silica_eV": -1.01, "slab_gap_eV": 3.967, "highest_filled_state_shares": {"Si": 0.0, "O": 0.95, "Hf": 0.05, "Ge": 0.0, "Ta": 0.0}, "lowest_empty_state_shares": {"Si": 0.02, "O": 0.57, "Hf": 0.09, "Ge": 0.2, "Ta": 0.12}, "threshold_shift_V": -0.965, "largest_force_left_eV_per_angstrom": 0.103, "dopants": {"Ge": {"effective_coordination_number": 3.95, "oxygen_bond_angstrom": 1.75, "share_of_its_oxygens_on_Si": 0.33, "share_of_its_oxygens_on_Hf": 0.52}, "Ta": {"effective_coordination_number": 4.28, "oxygen_bond_angstrom": 1.892, "share_of_its_oxygens_on_Si": 0.11, "share_of_its_oxygens_on_Hf": 0.56}}, "Si_O_Si_bridges": 43, "oxygens_on_one_Si": 10, "O_O_bonds": 0}, "structure_from_the_learned_potentials": {"cell_angstrom": [10.5, 10.5, 29.0], "elements": "Si Si O O O Si O Si Si O O Si O O Si O O O O O O Si O O Si Si Si Si O O O Si O O O O Si O Si O O O O O Si O O O Si O O Si O Si O O Si O O O Si O Si O O O O O Si O Si O O O O Hf O Hf O Hf O O Hf O Hf Hf O O Hf O O O Hf O Hf O Hf O O O Hf O Hf O Hf Hf O Hf O O O O O O O O O O O O Hf O O O O Hf Hf O O Hf O O O Hf Hf Hf O Hf O O Hf O O O O Ge O O O O O Ge O Ta Ge O O O O O Ta O O Ge O O Ge O Ge", "tags": "0110110001000111101101101011110110011101111111001001001110100000110001002121111122221222211212122111112211122121112121212212121212222122211122111111111111111111111111111", "positions_angstrom": [[5.265, 9.789, 6.089], [7.587, 5.702, 9.161], [0.578, 6.385, 13.89], [4.364, 3.748, 6.494], [8.692, 5.271, 10.267], [0.275, 5.178, 14.922], [2.082, 4.79, 7.145], [4.171, 7.804, 8.103], [0.012, 1.104, 6.816], [5.395, 0.582, 10.869], [4.382, 6.175, 7.822], [0.307, 8.926, 5.825], [2.952, 1.602, 7.299], [0.888, 2.064, 12.184], [9.439, 9.031, 11.167], [8.7, 1.686, 12.079], [7.872, 0.622, 9.717], [5.263, 8.869, 7.467], [0.478, 3.888, 13.964], [10.44, 10.305, 11.38], [6.665, 4.502, 8.615], [3.363, 7.964, 11.19], [1.792, 2.93, 9.043], [0.81, 10.486, 5.928], [10.166, 1.046, 12.419], [8.231, 9.89, 6.062], [0.893, 7.537, 12.824], [6.097, 7.291, 11.283], [2.731, 4.025, 12.484], [3.385, 9.504, 11.707], [0.596, 0.721, 8.314], [8.23, 1.973, 10.562], [5.587, 9.794, 19.987], [3.448, 6.298, 5.453], [4.139, 8.991, 5.163], [6.134, 8.6, 10.278], [3.79, 0.431, 11.081], [6.937, 2.894, 10.602], [2.056, 1.378, 8.632], [1.975, 7.258, 11.641], [9.286, 8.406, 9.669], [1.514, 8.733, 13.735], [6.43, 6.268, 10.121], [4.656, 1.471, 15.483], [9.916, 4.244, 10.125], [3.552, 1.687, 12.052], [1.498, 8.148, 5.034], [10.365, 4.466, 8.621], [1.161, 3.624, 12.514], [6.758, 9.815, 5.403], [2.825, 8.132, 7.244], [5.834, 3.433, 9.557], [8.307, 6.558, 7.914], [2.994, 7.885, 5.637], [3.637, 7.979, 9.604], [2.914, 0.578, 9.726], [4.089, 3.228, 12.063], [8.932, 0.849, 6.453], [9.973, 7.879, 12.157], [9.318, 9.075, 5.135], [3.603, 5.219, 6.714], [0.397, 2.699, 6.706], [4.455, 2.186, 7.101], [5.073, 0.924, 6.264], [4.61, 3.78, 10.602], [0.409, 4.495, 11.362], [5.297, 2.321, 8.5], [10.45, 8.149, 7.243], [1.056, 3.74, 7.814], [4.582, 7.126, 11.847], [9.045, 8.014, 8.072], [8.076, 9.159, 7.495], [2.06, 5.656, 23.907], [5.484, 4.503, 20.184], [9.056, 5.656, 23.903], [7.023, 8.272, 14.221], [9.153, 6.959, 19.606], [3.794, 5.93, 19.756], [9.449, 1.644, 19.102], [7.196, 0.615, 19.679], [9.049, 2.847, 23.963], [2.055, 0.406, 23.913], [0.307, 1.698, 23.541], [0.311, 0.444, 21.957], [7.512, 5.378, 16.462], [9.063, 9.535, 22.443], [9.061, 0.407, 23.914], [0.306, 3.17, 22.154], [3.808, 6.946, 23.539], [9.009, 9.883, 20.419], [5.631, 9.263, 16.563], [5.558, 8.096, 23.966], [7.306, 5.722, 19.781], [5.554, 0.405, 23.899], [2.114, 8.598, 18.482], [7.316, 0.439, 21.956], [2.059, 4.283, 22.435], [9.336, 5.216, 15.651], [1.736, 6.828, 19.387], [1.985, 1.735, 20.193], [5.624, 3.142, 18.544], [6.698, 6.701, 15.289], [9.054, 4.281, 22.437], [7.294, 5.692, 21.957], [0.353, 5.344, 19.807], [3.695, 0.847, 19.867], [2.156, 4.581, 20.331], [5.551, 4.286, 22.439], [2.06, 2.848, 23.964], [9.007, 4.59, 20.394], [2.058, 8.098, 23.965], [3.874, 7.553, 18.307], [7.66, 9.379, 18.432], [6.789, 1.608, 18.061], [7.313, 8.416, 22.154], [9.05, 1.866, 16.25], [5.553, 5.654, 23.917], [0.123, 9.205, 18.663], [3.796, 0.437, 21.951], [5.628, 7.003, 20.019], [5.559, 9.527, 22.436], [5.551, 2.846, 23.964], [5.506, 1.864, 20.156], [3.809, 8.412, 22.146], [3.815, 2.272, 18.141], [3.803, 1.696, 23.533], [2.775, 1.311, 16.782], [3.805, 3.16, 22.138], [0.052, 4.11, 18.219], [7.307, 6.945, 23.541], [0.311, 8.416, 22.144], [0.313, 5.693, 21.952], [7.301, 3.166, 22.144], [0.447, 0.522, 19.881], [0.311, 6.95, 23.535], [2.06, 9.534, 22.437], [3.812, 5.689, 21.955], [5.767, 8.354, 18.415], [3.38, 10.259, 18.117], [4.095, 4.974, 17.918], [7.304, 1.7, 23.535], [9.063, 8.096, 23.966], [5.306, 3.315, 13.148], [7.083, 7.258, 12.528], [1.374, 2.596, 16.254], [4.927, 10.192, 15.305], [10.021, 0.711, 13.989], [1.065, 0.886, 17.879], [8.019, 9.561, 11.841], [1.434, 8.282, 16.626], [6.371, 3.784, 15.943], [6.8, 10.115, 10.66], [8.226, 9.587, 15.109], [10.372, 2.399, 17.471], [9.077, 8.622, 19.136], [7.033, 1.498, 14.366], [2.144, 9.664, 20.298], [7.083, 6.828, 17.932], [1.433, 5.326, 16.082], [9.494, 2.691, 9.933], [3.295, 5.44, 16.214], [3.128, 10.069, 15.393], [3.527, 7.1, 15.227], [5.775, 2.712, 14.719], [7.293, 4.362, 18.278], [5.479, 9.466, 13.844], [8.539, 0.793, 14.945], [3.857, 4.104, 15.242], [2.366, 8.448, 15.213]]}, "structure_after_r2SCAN": {"cell_angstrom": [10.5, 10.5, 29.0], "elements": "Si Si O O O Si O Si Si O O Si O O Si O O O O O O Si O O Si Si Si Si O O O Si O O O O Si O Si O O O O O Si O O O Si O O Si O Si O O Si O O O Si O Si O O O O O Si O Si O O O O Hf O Hf O Hf O O Hf O Hf Hf O O Hf O O O Hf O Hf O Hf O O O Hf O Hf O Hf Hf O Hf O O O O O O O O O O O O Hf O O O O Hf Hf O O Hf O O O Hf Hf Hf O Hf O O Hf O O O O Ge O O O O O Ge O Ta Ge O O O O O Ta O O Ge O O Ge O Ge", "tags": "0110110001000111101101101011110110011101111111001001001110100000110001002121111122221222211212122111112211122121112121212212121212222122211122111111111111111111111111111", "positions_angstrom": [[5.265, 9.789, 6.089], [7.582, 5.708, 9.15], [0.626, 6.336, 13.869], [4.364, 3.748, 6.494], [8.68, 5.273, 10.262], [0.365, 5.125, 14.911], [2.082, 4.79, 7.145], [4.171, 7.804, 8.103], [0.012, 1.104, 6.816], [5.401, 0.59, 10.89], [4.382, 6.175, 7.822], [0.307, 8.926, 5.825], [2.952, 1.602, 7.299], [0.917, 2.052, 12.114], [9.454, 9.009, 11.168], [8.741, 1.682, 12.056], [7.872, 0.602, 9.741], [5.263, 8.869, 7.467], [0.53, 3.835, 13.947], [10.459, 10.284, 11.33], [6.665, 4.502, 8.615], [3.375, 7.954, 11.184], [1.793, 2.929, 9.038], [0.81, 10.486, 5.928], [10.206, 1.027, 12.369], [8.231, 9.89, 6.062], [0.923, 7.506, 12.818], [6.103, 7.284, 11.272], [2.75, 4.02, 12.454], [3.397, 9.494, 11.704], [0.596, 0.721, 8.314], [8.24, 1.967, 10.552], [5.666, 9.655, 19.936], [3.448, 6.298, 5.453], [4.139, 8.991, 5.163], [6.129, 8.624, 10.319], [3.794, 0.425, 11.083], [6.946, 2.886, 10.596], [2.056, 1.378, 8.632], [1.984, 7.244, 11.615], [9.279, 8.385, 9.674], [1.565, 8.689, 13.726], [6.412, 6.304, 10.066], [4.761, 1.386, 15.444], [9.906, 4.247, 10.12], [3.544, 1.676, 12.055], [1.498, 8.148, 5.034], [10.365, 4.466, 8.621], [1.184, 3.604, 12.482], [6.758, 9.815, 5.403], [2.825, 8.132, 7.244], [5.842, 3.429, 9.555], [8.307, 6.558, 7.914], [2.994, 7.885, 5.637], [3.644, 7.99, 9.597], [2.924, 0.584, 9.723], [4.104, 3.208, 12.055], [8.932, 0.849, 6.453], [9.998, 7.871, 12.17], [9.318, 9.075, 5.135], [3.603, 5.219, 6.714], [0.397, 2.699, 6.706], [4.455, 2.186, 7.101], [5.073, 0.924, 6.264], [4.616, 3.769, 10.595], [0.4, 4.487, 11.357], [5.297, 2.321, 8.5], [10.45, 8.149, 7.243], [1.056, 3.74, 7.814], [4.59, 7.109, 11.834], [9.045, 8.014, 8.072], [8.076, 9.159, 7.495], [2.151, 5.513, 23.869], [5.58, 4.363, 20.164], [9.146, 5.513, 23.865], [7.131, 8.204, 14.193], [9.238, 6.827, 19.551], [3.869, 5.778, 19.712], [9.551, 1.518, 19.065], [7.291, 0.48, 19.645], [9.14, 2.703, 23.925], [2.145, 0.262, 23.875], [0.398, 1.554, 23.503], [0.401, 0.301, 21.919], [7.603, 5.28, 16.426], [9.153, 9.392, 22.405], [9.151, 0.264, 23.877], [0.397, 3.027, 22.117], [3.898, 6.802, 23.501], [9.102, 9.741, 20.378], [5.722, 9.139, 16.5], [5.648, 7.952, 23.928], [7.395, 5.584, 19.743], [5.644, 0.262, 23.861], [2.21, 8.46, 18.441], [7.406, 0.295, 21.919], [2.149, 4.14, 22.398], [9.435, 5.161, 15.651], [1.848, 6.691, 19.367], [2.09, 1.586, 20.154], [5.718, 3.002, 18.531], [6.828, 6.629, 15.253], [9.144, 4.138, 22.399], [7.384, 5.549, 21.919], [0.442, 5.222, 19.776], [3.798, 0.698, 19.834], [2.239, 4.438, 20.291], [5.641, 4.142, 22.402], [2.151, 2.705, 23.926], [9.094, 4.465, 20.354], [2.148, 7.955, 23.927], [3.954, 7.373, 18.193], [7.736, 9.244, 18.399], [6.888, 1.476, 18.03], [7.403, 8.273, 22.116], [9.135, 1.816, 16.198], [5.644, 5.51, 23.88], [0.217, 9.06, 18.62], [3.886, 0.293, 21.914], [5.691, 6.873, 19.967], [5.649, 9.384, 22.398], [5.641, 2.703, 23.926], [5.62, 1.722, 20.142], [3.9, 8.269, 22.108], [3.925, 2.113, 18.114], [3.893, 1.553, 23.495], [2.866, 1.181, 16.756], [3.896, 3.017, 22.1], [0.152, 3.998, 18.179], [7.398, 6.802, 23.503], [0.401, 8.273, 22.106], [0.403, 5.55, 21.914], [7.391, 3.023, 22.106], [0.543, 0.39, 19.844], [0.401, 6.806, 23.497], [2.15, 9.391, 22.4], [3.903, 5.546, 21.917], [5.839, 8.219, 18.372], [3.469, 10.109, 18.074], [4.191, 4.813, 17.893], [7.394, 1.556, 23.497], [9.154, 7.952, 23.929], [5.342, 3.257, 13.114], [7.117, 7.195, 12.488], [1.483, 2.487, 16.231], [5.033, 10.106, 15.262], [10.084, 0.665, 13.929], [1.155, 0.767, 17.842], [8.048, 9.542, 11.874], [1.534, 8.182, 16.58], [6.47, 3.715, 15.862], [6.81, 10.121, 10.721], [8.31, 9.54, 15.084], [10.471, 2.286, 17.438], [9.163, 8.494, 19.086], [7.123, 1.447, 14.293], [2.241, 9.523, 20.252], [7.158, 6.702, 17.897], [1.546, 5.26, 16.044], [9.484, 2.698, 9.904], [3.407, 5.389, 16.194], [3.236, 9.976, 15.343], [3.623, 7.024, 15.141], [5.852, 2.633, 14.665], [7.364, 4.242, 18.232], [5.587, 9.391, 13.794], [8.616, 0.743, 14.9], [3.949, 4.055, 15.215], [2.465, 8.361, 15.169]]}, "run_times": ["melt and quench of 2 cells with the learned potential PET-MAD, 64 runs (169 atoms): 2,138 to 6,758 s each on 4 vCPUs (AMD EPYC, Intel Xeon).", "r²SCAN relaxation, 127 runs (169 atoms): 109 to 902 s each on 16 vCPUs (AMD EPYC, Intel Xeon).", "HSE06 single point, 4 runs (169 atoms): 449 to 876 s each on 16 vCPUs (AMD EPYC, Intel Xeon)."]}